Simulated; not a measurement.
{"formula": "SrNiSi2O6", "space_group": "C2/c", "property": "band gap and magnetic moments under pressure", "method": {"name": "r²SCAN+U (U = 2.4 eV on Ni), from cells of slightly less and more volume with the shape and atoms relaxed, at 0 K", "program": "dft", "known_error": "In our tests of r²SCAN on nine mostly stiff crystals without moments, the gap's dE/d ln V was on average 1.0 eV from the measured one and its dE/dP 7 meV per GPa, though a soft crystal's error per GPa can be many times that, and those tests say nothing of a magnet's slopes."}, "notes": ["The remaining notes are on the crystal's structure and ground state.", "In our tests on oxides of divalent Mn or Ni, the gap in r²SCAN with a U was mostly too narrow, by up to 1.8 eV.", "r²SCAN+U can choose the wrong magnetic order, or give one to a crystal that really has none."], "structure": {"cell": {"a": 9.822, "b": 9.184, "c": 5.261, "beta": 104.9}, "sites": [["Sr", "4e", 0, 0.1992, 0.25], ["Ni", "4e", 0, 0.5921, 0.25], ["Si", "8f", 0.2166, 0.0909, 0.7892], ["O", "8f", 0.1145, 0.4215, 0.1361], ["O", "8f", 0.1463, 0.2461, 0.7085], ["O", "8f", 0.1531, 0.0151, 0.0226]], "relaxed_in": "r²SCAN+U (U = 2.4 eV on Ni)", "starting_structure": "a calculated one from the Open Quantum Materials Database"}, "values": {"gap_slope_with_pressure_meV_per_GPa": 28.5, "gap_slope_with_log_volume_eV": -3.63, "least_direct_gap_slope_with_log_volume_eV": -3.62, "log_moment_slope_with_log_volume": -0.01, "hydrostatic_bulk_modulus_GPa": 127}, "ground_state": {"method": "r²SCAN+U", "program": "dft", "energy_above_hull_meV_per_atom": 0, "band_gap_eV": 4.5, "magnetic_order": "antiferromagnetic"}, "notes_on_the_results": {"notes": ["With 2% less and more volume (steps of 0.02 in ln V), and the shape and atoms relaxed, in the same magnetic order, the pressure changes by +2.67 and −2.42 GPa, which is a bulk modulus of 127 GPa. Each 1% of volume changes a by 0.35%, b by 0.38% and c by 0.31%, and the angles too.", "The r²SCAN+U gap changes by +69 meV when squeezed and by −76 meV when stretched, so dE/d ln V is −3.63 eV and dE/dP is 28.5 meV per GPa.", "The least direct gap changes by +69 meV when squeezed and by −76 meV when stretched, so its dE/d ln V is −3.62 eV and its dE/dP is 28.4 meV per GPa.", "The integral of the spin density's size, which is 0.20 μB per atom, changes by +0.01% when squeezed and by −0.02% when stretched, so d ln m/d ln V is −0.01."]}, "run_times": {"this_property": ["r²SCAN+U relaxation in a fixed cell, 7 runs (40 atoms, 84 k-points, spin-polarised): from 47 s (2 steps) to 92 s (5 steps) on 16 vCPUs (AMD EPYC), summing to 7.9 min.", "r²SCAN+U single point with band energies, 3 runs (40 atoms, 84 k-points, bands at 57 k-points, spin-polarised): 47 to 74 s each on 16 vCPUs (AMD EPYC), summing to 3.2 min.", "Together these used 3.0 vCPU-hours."]}}